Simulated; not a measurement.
{"formula": "C14H8Br2", "space_group": "P2_1", "property": "electric field gradients and quadrupole couplings", "method": {"name": "r²SCAN+rVV10", "program": "dft", "known_error": "In our tests on 74 crystals, 83 quadrupole couplings of various elements lay typically 10% from the measured ones, and within 25% four times in five, though small ones can be far off."}, "notes": ["The gradients are for atoms at rest. Vzz is the tensor's principal value of largest size. A coupling is the size of eQVzz/h, for the isotope's tabulated quadrupole moment Q (Stone, IAEA, INDC(NDS)-0833, 2021). A site's number counts its element's sites in the structure's order.", "Our tests had no ²H. Where water or a CH₃, NH₃ or NH₄ group turns, a measured coupling is an average, and can be far smaller.", "The remaining notes are on the crystal's structure and ground state.", "In a crystal of molecules, the gap in r²SCAN+rVV10 was typically 35 to 45% narrower than by G₀W₀ in our tests."], "structure": {"cell": {"a": 6.815, "b": 3.886, "c": 20.286, "beta": 94.3}, "sites": [["C", "2a", -0.0031, -0.0016, 0.2842], ["C", "2a", 0.0071, 0.0803, 0.2149], ["C", "2a", 0.0134, 0.2459, 0.0796], ["C", "2a", 0.0371, 0.3422, 0.5812], ["C", "2a", 0.1341, 0.7671, 0.3877], ["C", "2a", 0.1471, 0.8309, 0.8866], ["C", "2a", 0.1557, 0.7472, 0.8194], ["C", "2a", 0.1531, 0.8401, 0.3222], ["C", "2a", 0.1772, 0.5816, 0.6847], ["C", "2a", 0.1702, 0.0739, 0.1136], ["C", "2a", 0.1709, 0.995, 0.1797], ["C", "2a", 0.1899, 0.5, 0.6176], ["C", "2a", 0.327, 0.8264, 0.7862], ["C", "2a", 0.3375, 0.7457, 0.7214], ["H", "2a", 0.0195, 0.3101, 0.0279], ["H", "2a", 0.0491, 0.2783, 0.5297], ["H", "2a", 0.2707, 0.9632, 0.912], ["H", "2a", 0.2892, 0.7776, 0.3007], ["H", "2a", 0.2962, 0.8618, 0.2036], ["H", "2a", 0.3235, 0.5635, 0.5944], ["H", "2a", 0.4483, 0.9524, 0.8143], ["H", "2a", 0.4675, 0.8061, 0.6957], ["Br", "2a", 0.3488, 0.5653, 0.4393], ["Br", "2a", 0.3835, 0.9321, 0.0649]], "relaxed_in": "r²SCAN+rVV10", "starting_structure": "a measured one from the Crystallography Open Database"}, "values": {"sites": {"C1": {"Vzz_1e21_V_per_m2": 2.48, "asymmetry": 0.19}, "C2": {"Vzz_1e21_V_per_m2": 2.48, "asymmetry": 0.18}, "C3": {"Vzz_1e21_V_per_m2": 2.48, "asymmetry": 0.37}, "C4": {"Vzz_1e21_V_per_m2": 2.53, "asymmetry": 0.35}, "C5": {"Vzz_1e21_V_per_m2": -3.48, "asymmetry": 0.68}, "C6": {"Vzz_1e21_V_per_m2": 3.06, "asymmetry": 0.12}, "C7": {"Vzz_1e21_V_per_m2": 2.75, "asymmetry": 0.11}, "C8": {"Vzz_1e21_V_per_m2": 2.14, "asymmetry": 0.04}, "C9": {"Vzz_1e21_V_per_m2": 2.75, "asymmetry": 0.12}, "C10": {"Vzz_1e21_V_per_m2": -3.48, "asymmetry": 0.68}, "C11": {"Vzz_1e21_V_per_m2": 2.19, "asymmetry": 0.06}, "C12": {"Vzz_1e21_V_per_m2": 3.03, "asymmetry": 0.12}, "C13": {"Vzz_1e21_V_per_m2": 2.81, "asymmetry": 0.39}, "C14": {"Vzz_1e21_V_per_m2": 2.73, "asymmetry": 0.43}, "H1": {"Vzz_1e21_V_per_m2": 2.89, "asymmetry": 0.06, "isotope": "2H", "quadrupole_coupling_size_MHz": 0.2, "highest_NQR_line_MHz": 0.153}, "H2": {"Vzz_1e21_V_per_m2": 2.87, "asymmetry": 0.06, "isotope": "2H", "quadrupole_coupling_size_MHz": 0.198, "highest_NQR_line_MHz": 0.152}, "H3": {"Vzz_1e21_V_per_m2": 2.86, "asymmetry": 0.07, "isotope": "2H", "quadrupole_coupling_size_MHz": 0.198, "highest_NQR_line_MHz": 0.152}, "H4": {"Vzz_1e21_V_per_m2": 2.92, "asymmetry": 0.08, "isotope": "2H", "quadrupole_coupling_size_MHz": 0.202, "highest_NQR_line_MHz": 0.156}, "H5": {"Vzz_1e21_V_per_m2": 2.92, "asymmetry": 0.09, "isotope": "2H", "quadrupole_coupling_size_MHz": 0.202, "highest_NQR_line_MHz": 0.156}, "H6": {"Vzz_1e21_V_per_m2": 2.85, "asymmetry": 0.07, "isotope": "2H", "quadrupole_coupling_size_MHz": 0.197, "highest_NQR_line_MHz": 0.151}, "H7": {"Vzz_1e21_V_per_m2": 2.86, "asymmetry": 0.07, "isotope": "2H", "quadrupole_coupling_size_MHz": 0.198, "highest_NQR_line_MHz": 0.152}, "H8": {"Vzz_1e21_V_per_m2": 2.85, "asymmetry": 0.07, "isotope": "2H", "quadrupole_coupling_size_MHz": 0.197, "highest_NQR_line_MHz": 0.151}, "Br1": {"Vzz_1e21_V_per_m2": 72.6, "asymmetry": 0.07, "Vzz_axis": "towards a neighbouring C", "isotope": "79Br", "quadrupole_coupling_size_MHz": 542, "highest_NQR_line_MHz": 271}, "Br2": {"Vzz_1e21_V_per_m2": 72.9, "asymmetry": 0.06, "Vzz_axis": "towards a neighbouring C", "isotope": "79Br", "quadrupole_coupling_size_MHz": 545, "highest_NQR_line_MHz": 272}}}, "ground_state": {"method": "r²SCAN+rVV10", "program": "dft", "energy_above_hull_meV_per_atom": 154, "magnetic_order": "none"}, "notes_on_the_results": {"notes": ["By Löwdin's projections, Br1's p orbital along the axis of Vzz holds 1.21 electrons, and the two across it 1.94 each on average; Br2's p orbital along the axis of Vzz holds 1.21 electrons, and the two across it 1.94 each on average. These counts move charge from anions to cations, so they compare only between sites with like neighbours, and to about 0.03 electron. In our tests such counts followed large changes of a gradient, but not always those of about 10%."]}, "run_times": {"this_property": ["r²SCAN+rVV10 single point with electric field gradients (48 atoms, 80 k-points): 19 s on 16 vCPUs (AMD EPYC).", "r²SCAN+rVV10 single point (48 atoms, 80 k-points): 30 s on 16 vCPUs (AMD EPYC).", "Together these used 13 vCPU-minutes."]}}